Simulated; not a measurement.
{"formula": "C18H16N2O6", "space_group": "P-1", "property": "orbital make-up of the electronic states", "method": {"name": "r²SCAN+rVV10, with Löwdin's projections of the states", "program": "our DFT code", "known_error": "In our tests on 61 crystals, our DFT code and VASP agreed within 0.05 eV on a centre and 1 point on a share nine times in ten, but another choice of orbitals often changes a share by 10 to 60% of itself, and typically moves a centre by 0.1 eV, or by 0.3 for an early metal's d and 0.7 for a metal's p."}, "notes": ["Our DFT code projects the states on free atoms' orbitals, made orthogonal by Löwdin's method, and our own script averages over energy, so counts and shares are approximate.", "A shell's centre is the mean energy of the middle 80% of its filled states, over all its element's atoms, and its marks are the means around their 10% and 90% points. Its count includes its share of the bonds, so a formally empty shell has one too.", "Energies are from the valence-band top, and states are counted down to −12 eV. A shell may have gaps between its marks, so its centre is a mean and needn't be a level. Weight in a distant band can pull a mark far out, and the centre too.", "The shares of the highest filled and the lowest empty state are means over any states that are degenerate with them. Those within 0.3 eV can differ, since a flatter band nearby can outweigh that state.", "The rest of the states lies in shells that aren't named, such as most elements' outer s, or in no orbital, as between the atoms.", "The remaining notes are on the crystal's structure and ground state.", "In a crystal of molecules, the gap in r²SCAN+rVV10 was typically 35 to 45% narrower than by G₀W₀ in our tests."], "caution": "Some of these results are doubtful; see the notes after them.", "values": {"filled_shells": {"C 2p": {"electrons_per_atom": 2.6, "centre_eV": -5.1, "lower_mark_eV": -9.4, "upper_mark_eV": -1.1}, "H 1s": {"electrons_per_atom": 0.6, "centre_eV": -6.35, "lower_mark_eV": -10.1, "upper_mark_eV": -3.2}, "O 2p": {"electrons_per_atom": 4.7, "centre_eV": -4.39, "lower_mark_eV": -9.1, "upper_mark_eV": -1.3}, "N 2p": {"electrons_per_atom": 3.2, "centre_eV": -4.41, "lower_mark_eV": -8.4, "upper_mark_eV": -1.5}}, "shares_within_0.3_eV_of_the_valence_band_top_percent": {"C 2p": 69, "O 2p": 30, "the rest": 1}, "shares_within_0.3_eV_of_the_conduction_band_bottom_percent": {"N 2p": 53, "C 2p": 42, "O 2p": 1, "the rest": 4}, "shares_of_the_highest_filled_state_percent": {"C 2p": 69, "O 2p": 29, "the rest": 1}, "shares_of_the_lowest_empty_state_percent": {"N 2p": 51, "C 2p": 43, "O 2p": 1, "the rest": 4}}, "structure": {"cell": {"a": 5.89, "b": 6.719, "c": 10.312, "alpha": 102.06, "beta": 97.59, "gamma": 100.3}, "sites": [["C", "2i", -0.0002, 0.168, 0.096], ["C", "2i", 0.1938, 0.9964, 0.9467], ["C", "2i", 0.2222, 0.2427, 0.6964], ["C", "2i", 0.2365, 0.0417, 0.6375], ["C", "2i", 0.3586, 0.8874, 0.2558], ["C", "2i", 0.373, 0.6886, 0.1925], ["C", "2i", 0.4167, 0.3791, 0.7832], ["C", "2i", 0.4469, 0.9746, 0.6596], ["C", "2i", 0.4693, 0.7644, 0.5947], ["H", "2i", 0.0016, 0.6981, 0.8249], ["H", "2i", 0.0624, 0.2982, 0.6759], ["H", "2i", 0.0841, 0.9337, 0.5743], ["H", "2i", 0.1956, 0.9392, 0.2406], ["H", "2i", 0.2233, 0.5847, 0.1238], ["H", "2i", 0.3082, 0.5067, 0.4716], ["H", "2i", 0.3505, 0.9932, 0.9025], ["H", "2i", 0.4502, 0.341, 0.1108], ["O", "2i", 0.2765, 0.645, 0.5182], ["O", "2i", 0.343, 0.2935, 0.3889], ["O", "2i", 0.3933, 0.5703, 0.8413], ["N", "2i", 0.1933, 0.164, 0.0423]], "relaxed_in": "r²SCAN+rVV10", "starting_structure": "a measured one from the Crystallography Open Database"}, "ground_state": {"method": "r²SCAN+rVV10", "program": "our DFT code", "energy_above_hull_meV_per_atom": 201, "magnetic_order": "none"}, "notes_on_the_results": {"notes": ["What a shell has below the lowest energy that is counted, as in the 2s bands of N, O and F, is left out, so its count can be short. That limit may run through a band here, so the marks and centres of H 1s may depend on it.", "The remaining notes are on the crystal's structure and ground state.", "Its volume ends 5% smaller than in the measured structure from which it began. The calculation leaves out thermal and zero-point expansion."]}, "run_times": {"this_property": ["Our DFT code, r²SCAN+rVV10 single point with density of states (42 atoms, 60 k-points, 540-point k-mesh for the density of states): 1.7 min on 16 vCPUs (Intel Xeon)."]}}